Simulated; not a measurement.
{"formula": "Co7Ge3", "space_group": "C2/m", "property": "magnetic moments under pressure", "method": {"name": "r²SCAN, from cells of slightly less and more volume with the shape and atoms relaxed, at 0 K", "program": "dft", "known_error": "In our tests of r²SCAN on three strongly magnetic metals, the net moment's fall with pressure was within 12% of the measured one in two of them, but three times too small in YFe₂, and in 29 crystals whose d ln m/d ln V was 1 or more, another meta-GGA found no magnetic order in half, and typically differed by a factor of two in the rest."}, "notes": ["The remaining notes are on the crystal's structure and ground state.", "r²SCAN puts the magnetic metals Cr, Fe and Co too low in energy beside many of their compounds, so one that has been made can seem unstable, most of all where that element is among its competing phases.", "r²SCAN can give a metal moments that are too large, or that the real one lacks, and can choose the wrong order."], "caution": "The crystal's structure or ground state is in some doubt; see the notes after the results.", "structure": {"cell": {"a": 12.252, "b": 3.97, "c": 4.954, "beta": 107.05}, "sites": [["Co", "2a", 0, 0, 0], ["Co", "4i", 0.1991, 0, 0.7832], ["Co", "4i", 0.4014, 0, 0.1047], ["Co", "4i", 0.3972, 0, 0.6022], ["Ge", "2c", 0, 0, 0.5], ["Ge", "4i", 0.1994, 0, 0.268]], "relaxed_in": "r²SCAN", "starting_structure": "a calculated one from the Alexandria database"}, "values": {"log_moment_slope_with_log_volume": 0.83, "hydrostatic_bulk_modulus_GPa": 190}, "ground_state": {"method": "r²SCAN", "program": "dft", "energy_above_hull_meV_per_atom": 75, "magnetic_order": "ferromagnetic"}, "notes_on_the_results": {"notes": ["With 2% less and more volume (steps of 0.02 in ln V), and the shape and atoms relaxed, in the same magnetic order, the pressure changes by +3.99 and −3.61 GPa, which is a bulk modulus of 190 GPa. Each 1% of volume changes a by 0.26%, b by 0.36% and c by 0.36%, and the angles too.", "The integral of the spin density's size, which is 1.14 μB per atom, changes by −1.64% when squeezed and by +1.66% when stretched, so d ln m/d ln V is 0.83. The net moment changes by −0.142 and +0.146 μB per formula unit.", "The remaining notes are on the crystal's structure and ground state.", "The crystal's relaxation moved far from the starting structure."]}, "run_times": {"this_property": ["r²SCAN relaxation in a fixed cell, 9 runs (10 atoms, 800 k-points, spin-polarised): from 39 s (2 steps) to 74 s (4 steps) on 16 vCPUs (AMD EPYC), summing to 7.5 min."]}}